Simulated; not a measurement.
{"material": "amorphous SiO₂/largely crystalline HfO₂ with an oxide layer of 50% Mg and 50% W, at 3.6×10¹⁴ cations/cm²", "family": "thinner and thicker dipole layers between amorphous silica and largely crystalline hafnia", "design": {"dopant": "Mg", "codopant": "W", "share": 50, "cations": 4}, "added_cations_1e14_per_cm2": {"Mg": 1.81, "W": 1.81}, "method": "Learned potentials made this structure. NEP89 quenched the two films, and PET-MAD relaxed them, and then, with every mass set to 25 u, melted the middle of the stack at 5000 K, held it at 3200 K for 4.5 ps, cooled it to 1400 K in 9 ps and then to 100 K, and relaxed it. r²SCAN at 500 eV (PAW, Γ point, dipole correction) then relaxed it for up to 12 steps, towards 0.12 eV/Å. Atoms tagged 0 stayed where the potentials put them, and those tagged 2 moved as one body. The undoped stacks' and crystalline oxides' values were calculated beforehand in the DFT code, with the same PAW files. A threshold shift is the vacuum step of a blank, which is the same stack with a layer of HfO₂, less this stack's. The blank's layer has as many cations as this one. What HSE06 adds to the blank is taken from a blank with eight. No cell was tested for whether bonds still join the silica to the hafnia.", "check_against_measurements": "At this dose the method failed its check. With La, Al and Y, mean shifts from the blank were 0.165 V off, where predicting no shift gives 0.166, though the three came out in the measured order. From the stack with no layer, which wasn't the check's zero, they were 0.05 V off. The measured values were interpolated or scaled from other doses, and the other elements and quantities are unchecked at this one. Measured with Mg alone, in other stacks: −0.2 V (Ritzenthaler et al., ICICDT 2015) and −0.5 V (Sato et al., VLSI Symposium 2008), both at unknown doses. No measured shift was compared for W.", "limits": "There is no silicon channel, gate metal or fixed charge, and the layer was put at the interface by hand. The potentials have no explicit long-range electrostatics. PET-MAD's energies favour large dipoles more than r²SCAN's do, so it probably exaggerates differences between layers. The slab's free faces can set its gap. The melt's height is fixed by an assumed volume for each oxide, which the added thickness mostly repeats.", "note": "This is one small glass. Its step scatters from glass to glass by 0.6 to 1.2 V, depending on the layer, so only the mean of many is a prediction. A state's shares are as the DFT code divides it among the atoms, and another division would give other shares.", "zero_of_the_shifts": "The blank only adds HfO₂ to HfO₂, which should shift nothing, yet its vacuum step lies 0.21 ± 0.05 V from that of the stack with no layer, for an unknown cause. So the zero of these shifts is unsure by about that much, and those from the blank were mostly more negative than the measured ones.", "threshold_shift_of_all_cells_V": {"mean": -0.209, "standard_error": 0.069, "cells": 128, "mean_from_the_stack_with_no_layer": 0.004}, "r2SCAN": {"vacuum_step_hafnia_less_silica_eV": -1.434, "slab_gap_eV": 3.847, "highest_filled_state_shares": {"O": 0.93, "Si": 0.0, "Hf": 0.06, "Mg": 0.0, "W": 0.01}, "lowest_empty_state_shares": {"O": 0.38, "Si": 0.01, "Hf": 0.06, "Mg": 0.0, "W": 0.55}, "threshold_shift_V": -0.299, "largest_force_left_eV_per_angstrom": 0.084, "dopants": {"Mg": {"effective_coordination_number": 4.06, "oxygen_bond_angstrom": 2.003, "share_of_its_oxygens_on_Si": 0.38, "share_of_its_oxygens_on_Hf": 0.88}, "W": {"effective_coordination_number": 4.56, "oxygen_bond_angstrom": 1.82, "share_of_its_oxygens_on_Si": 0.11, "share_of_its_oxygens_on_Hf": 0.78}}, "Si_O_Si_bridges": 44, "oxygens_on_one_Si": 8, "O_O_bonds": 0}, "structure_from_the_learned_potentials": {"cell_angstrom": [10.5, 10.5, 28.0], "elements": "O O O O Si O O Si Si Si O O Si O O O O Si Si O O O O O Si Si O Si O O O O O Si Si Si O Si Si Si Si O O O O O O Si O O O O O O O O O O Si Si Si O O Si O O Si O O O Si O O O O O Hf O O Hf O O O O Hf O O O O O O O Hf O Hf O Hf O O Hf O O Hf Hf Hf Hf O Hf Hf O O Hf O O Hf O O O O O O Hf Hf O Hf O O O O O Hf Hf Hf O O Hf O Hf O O Hf O O O O O O O O O O Mg W O W Mg", "tags": "101101000001100010010001011001010111111110001101100101011110111010010001211112222122122111112211122211121112211212122121211121121212222212211222111111111111", "positions_angstrom": [[2.306, 6.487, 10.506], [8.428, 9.501, 7.523], [1.096, 2.547, 9.836], [0.037, 7.255, 12.554], [6.46, 1.243, 6.047], [9.416, 4.913, 12.795], [7.334, 5.438, 5.764], [0.918, 10.482, 6.561], [5.293, 10.36, 8.292], [8.407, 6.592, 6.222], [3.147, 2.494, 6.13], [1.278, 5.116, 14.211], [7.2, 8.282, 11.412], [2.041, 4.934, 6.1], [6.105, 4.55, 8.014], [6.341, 0.931, 7.639], [5.15, 0.1, 9.878], [0.314, 2.493, 8.374], [7.405, 8.448, 8.219], [1.736, 9.86, 10.554], [0.814, 1.424, 7.284], [8.409, 8.034, 5.392], [5.873, 8.886, 7.83], [4.623, 5.224, 10.217], [0.693, 5.272, 6.968], [6.82, 0.319, 12.982], [5.896, 1.343, 12.098], [3.574, 0.929, 6.175], [9.287, 2.164, 8.767], [5.244, 2.745, 9.837], [3.861, 0.274, 7.651], [3.644, 9.471, 12.463], [2.281, 0.068, 5.663], [0.623, 9.454, 9.402], [3.347, 5.454, 11.211], [9.53, 6.218, 11.842], [3.763, 5.932, 12.665], [0.891, 6.524, 9.742], [9.007, 1.164, 10.014], [0.049, 4.224, 13.752], [2.396, 10.367, 11.978], [7.872, 6.982, 7.714], [10.147, 10.115, 5.613], [5.003, 0.852, 5.377], [7.6, 9.753, 12.006], [0.205, 7.967, 9.783], [0.218, 3.897, 7.633], [5.904, 1.421, 10.484], [2.606, 1.464, 11.702], [9.927, 5.966, 6.197], [1.153, 6.205, 8.196], [5.743, 8.0, 12.071], [7.592, 0.254, 5.387], [9.543, 9.463, 13.638], [3.555, 4.084, 8.141], [7.423, 1.21, 10.053], [3.724, 4.226, 15.104], [4.532, 7.772, 14.543], [1.656, 2.736, 11.378], [6.264, 4.364, 6.382], [4.878, 8.726, 13.269], [9.79, 10.31, 9.622], [10.235, 5.635, 10.481], [4.898, 4.13, 9.054], [10.483, 1.168, 15.301], [6.743, 2.852, 5.932], [3.355, 4.049, 6.515], [2.544, 4.049, 11.365], [0.94, 9.397, 7.765], [4.732, 4.597, 5.827], [8.635, 9.6, 5.914], [7.358, 8.455, 9.82], [4.572, 9.578, 20.808], [6.058, 7.933, 17.864], [0.86, 8.032, 18.358], [5.064, 2.512, 17.112], [9.47, 4.357, 17.168], [7.341, 0.832, 22.567], [2.043, 9.577, 20.601], [0.801, 2.579, 22.19], [7.34, 7.834, 22.579], [8.27, 6.065, 16.995], [7.34, 4.327, 22.574], [4.897, 4.333, 22.616], [1.971, 0.371, 15.594], [4.897, 7.827, 22.619], [4.576, 2.581, 20.803], [8.512, 7.794, 18.962], [8.082, 2.55, 16.87], [8.461, 4.318, 18.938], [5.92, 2.778, 14.613], [3.143, 0.857, 19.032], [6.046, 2.579, 22.196], [9.819, 9.578, 20.81], [9.985, 0.869, 13.332], [1.952, 7.793, 14.167], [6.728, 2.626, 18.476], [4.899, 0.831, 22.619], [7.292, 6.087, 20.618], [6.044, 9.578, 22.199], [0.109, 2.816, 17.886], [3.364, 7.831, 18.959], [9.606, 0.989, 17.244], [0.796, 6.079, 22.192], [2.048, 2.473, 18.408], [9.738, 7.75, 17.21], [8.626, 0.826, 18.991], [3.458, 7.829, 21.087], [6.04, 6.08, 22.199], [0.963, 0.413, 17.716], [3.148, 6.516, 16.594], [8.705, 7.831, 21.101], [2.795, 4.321, 18.804], [7.29, 9.58, 20.614], [6.996, 6.139, 18.525], [4.575, 6.081, 20.799], [10.153, 4.333, 22.621], [2.506, 2.158, 16.495], [2.094, 7.832, 22.565], [6.11, 0.684, 18.487], [9.821, 6.082, 20.806], [2.172, 6.228, 18.309], [7.184, 9.577, 18.513], [0.516, 9.083, 15.863], [3.461, 4.33, 21.084], [7.967, 1.163, 13.801], [1.394, 10.422, 13.323], [2.047, 2.582, 20.601], [3.158, 9.623, 16.682], [2.094, 4.326, 22.559], [2.276, 9.536, 18.505], [3.463, 0.829, 21.085], [8.709, 4.331, 21.099], [10.154, 0.83, 22.619], [9.823, 2.583, 20.807], [0.799, 9.577, 22.191], [0.371, 5.734, 17.472], [8.711, 0.83, 21.096], [2.094, 0.827, 22.555], [3.62, 1.147, 14.606], [3.038, 6.101, 14.513], [2.045, 6.086, 20.606], [10.152, 7.827, 22.623], [7.296, 2.585, 20.612], [5.935, 4.502, 18.478], [9.587, 3.757, 15.017], [9.715, 7.019, 15.191], [0.663, 2.903, 12.812], [8.648, 9.602, 17.04], [9.576, 1.466, 11.488], [5.84, 9.917, 13.9], [4.431, 8.069, 16.597], [0.183, 8.157, 14.231], [8.114, 6.982, 11.745], [4.37, 2.607, 15.468], [7.804, 2.775, 14.906]]}, "structure_after_r2SCAN": {"cell_angstrom": [10.5, 10.5, 28.0], "elements": "O O O O Si O O Si Si Si O O Si O O O O Si Si O O O O O Si Si O Si O O O O O Si Si Si O Si Si Si Si O O O O O O Si O O O O O O O O O O Si Si Si O O Si O O Si O O O Si O O O O O Hf O O Hf O O O O Hf O O O O O O O Hf O Hf O Hf O O Hf O O Hf Hf Hf Hf O Hf Hf O O Hf O O Hf O O O O O O Hf Hf O Hf O O O O O Hf Hf Hf O O Hf O Hf O O Hf O O O O O O O O O O Mg W O W Mg", "tags": "101101000001100010010001011001010111111110001101100101011110111010010001211112222122122111112211122211121112211212122121211121121212222212211222111111111111", "positions_angstrom": [[2.281, 6.494, 10.503], [8.428, 9.501, 7.523], [1.129, 2.522, 9.801], [0.039, 7.135, 12.415], [6.46, 1.243, 6.047], [9.416, 4.792, 12.642], [7.334, 5.438, 5.764], [0.918, 10.482, 6.561], [5.293, 10.36, 8.292], [8.407, 6.592, 6.222], [3.147, 2.494, 6.13], [1.285, 5.124, 14.046], [7.213, 8.234, 11.382], [2.041, 4.934, 6.1], [6.105, 4.55, 8.014], [6.341, 0.931, 7.639], [5.124, 0.11, 9.874], [0.314, 2.493, 8.374], [7.405, 8.448, 8.219], [1.8, 9.853, 10.475], [0.814, 1.424, 7.284], [8.409, 8.034, 5.392], [5.873, 8.886, 7.83], [4.657, 5.297, 10.143], [0.693, 5.272, 6.968], [6.843, 0.266, 12.948], [5.935, 1.313, 12.082], [3.574, 0.929, 6.175], [9.287, 2.164, 8.767], [5.252, 2.766, 9.867], [3.861, 0.274, 7.651], [3.702, 9.464, 12.374], [2.281, 0.068, 5.663], [0.626, 9.457, 9.39], [3.379, 5.48, 11.132], [9.492, 6.124, 11.728], [3.841, 5.936, 12.573], [0.872, 6.531, 9.725], [8.984, 1.172, 9.998], [0.096, 4.178, 13.594], [2.478, 10.375, 11.874], [7.872, 6.982, 7.714], [10.147, 10.115, 5.613], [5.003, 0.852, 5.377], [7.611, 9.708, 11.969], [0.194, 7.977, 9.781], [0.218, 3.897, 7.633], [5.904, 1.416, 10.473], [2.73, 1.461, 11.584], [9.927, 5.966, 6.197], [1.153, 6.205, 8.196], [5.752, 7.961, 12.014], [7.592, 0.254, 5.387], [9.63, 9.41, 13.385], [3.555, 4.084, 8.141], [7.402, 1.16, 10.0], [3.701, 4.204, 14.924], [4.54, 7.738, 14.455], [1.76, 2.728, 11.297], [6.264, 4.364, 6.382], [4.899, 8.698, 13.201], [9.816, 10.33, 9.673], [10.186, 5.599, 10.348], [4.898, 4.13, 9.054], [10.532, 1.148, 15.128], [6.743, 2.852, 5.932], [3.355, 4.049, 6.515], [2.635, 4.044, 11.255], [0.94, 9.397, 7.765], [4.732, 4.597, 5.827], [8.635, 9.6, 5.914], [7.388, 8.445, 9.808], [4.582, 9.558, 20.568], [6.08, 7.902, 17.672], [0.859, 8.009, 18.155], [5.122, 2.477, 16.864], [9.491, 4.339, 16.952], [7.351, 0.812, 22.328], [2.053, 9.557, 20.362], [0.811, 2.559, 21.95], [7.35, 7.815, 22.339], [8.274, 6.024, 16.759], [7.35, 4.308, 22.334], [4.907, 4.313, 22.376], [2.023, 0.37, 15.383], [4.907, 7.807, 22.379], [4.586, 2.561, 20.563], [8.529, 7.764, 18.73], [8.097, 2.539, 16.647], [8.474, 4.298, 18.713], [5.942, 2.868, 14.365], [3.156, 0.835, 18.797], [6.056, 2.559, 21.956], [9.829, 9.558, 20.571], [10.004, 0.83, 13.207], [2.001, 7.79, 13.928], [6.753, 2.594, 18.248], [4.909, 0.811, 22.379], [7.302, 6.068, 20.378], [6.054, 9.558, 21.96], [0.129, 2.802, 17.667], [3.373, 7.819, 18.724], [9.62, 0.98, 17.021], [0.805, 6.059, 21.952], [2.063, 2.452, 18.177], [9.749, 7.722, 16.995], [8.634, 0.817, 18.762], [3.468, 7.809, 20.847], [6.05, 6.06, 21.96], [0.973, 0.401, 17.5], [3.141, 6.484, 16.422], [8.715, 7.811, 20.861], [2.802, 4.298, 18.582], [7.3, 9.56, 20.374], [7.01, 6.1, 18.292], [4.585, 6.061, 20.56], [10.163, 4.313, 22.381], [2.546, 2.15, 16.27], [2.104, 7.812, 22.326], [6.133, 0.651, 18.245], [9.831, 6.063, 20.566], [2.157, 6.205, 18.119], [7.207, 9.556, 18.274], [0.541, 9.034, 15.662], [3.471, 4.31, 20.844], [7.998, 1.079, 13.78], [1.456, 10.454, 13.191], [2.057, 2.562, 20.362], [3.171, 9.603, 16.47], [2.104, 4.306, 22.319], [2.268, 9.521, 18.277], [3.472, 0.809, 20.845], [8.718, 4.311, 20.859], [10.164, 0.811, 22.379], [9.833, 2.563, 20.567], [0.809, 9.557, 21.952], [0.377, 5.717, 17.26], [8.721, 0.81, 20.856], [2.104, 0.807, 22.316], [3.69, 1.122, 14.399], [3.052, 6.087, 14.375], [2.054, 6.066, 20.366], [10.162, 7.807, 22.383], [7.306, 2.565, 20.373], [5.945, 4.472, 18.265], [9.645, 3.696, 14.852], [9.736, 6.978, 14.999], [0.769, 2.874, 12.702], [8.675, 9.583, 16.818], [9.49, 1.582, 11.462], [5.867, 9.864, 13.867], [4.424, 8.034, 16.477], [0.231, 8.102, 14.039], [8.083, 6.899, 11.698], [4.414, 2.602, 15.234], [7.816, 2.808, 14.69]]}, "run_times": ["melt and quench of 2 cells with the learned potential PET-MAD, 64 runs (156 atoms): 2,168 to 6,032 s each on 4 vCPUs (AMD EPYC, Intel Xeon).", "r²SCAN relaxation, 128 runs (156 atoms): 76 to 901 s each on 16 vCPUs (AMD EPYC, Intel Xeon).", "HSE06 single point, 4 runs (156 atoms): 387 to 695 s each on 16 vCPUs (AMD EPYC)."]}